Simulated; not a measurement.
{"step": "Mo(NH)Cl2* → Mo(NH)Cl* + Cl*", "face": "β-Mo₂N(001)", "about": "Part of a network of reactions for the thermal atomic layer deposition of Mo2N on itself. The slab was cut from the crystal at rev-vdW-DF2's lattice (a = 4.244, c = 7.987 Å), and is 10.3 Å thick, with its lowest 67% of atoms held and Mo and N outermost. In rev-vdW-DF2 it had the lowest surface energy of 12 endings with the film's own formula, of 8 low-index faces that aren't polar, each in its smallest cell. In rev-vdW-DF2's tests of this slab with Cl, CO and an adatom, a finer k-mesh than the energies' moved an energy of adsorption by up to 0.03 eV (1.3%), a wider cell (where the site was the same) by 0.01 eV (0.4%), and more held layers by 0.01 eV (0.6%), where the percentages are of those energies' mean size. In rev-vdW-DF2 3.5% of the bulk crystal's phonon modes are imaginary, down to 125i cm⁻¹, so it may distort, though this slab didn't. By that functional's static energies this ending would take up more N wherever the film is stable, so a lone fragment here binds to a face that would probably be partly covered. Vibrations are taken on a rigid slab, so by the reduced mass the stretch of a bond to one of its N, other than H's, can be a quarter or more too low. The film is taken to be this form of the crystal, though it may grow in another, or be amorphous.", "method": "Plane-wave PAW DFT in our DFT code. rev-vdW-DF2 made the structures and vibrations, from starts that learned potentials proposed, and r²SCAN+rVV10, optB88-vdW and RPBE are single points on those structures. optB88-vdW is close kin to rev-vdW-DF2, so their agreement shows little, and RPBE has no dispersion, so it binds large fragments too weakly. A star marks what is adsorbed. Each fragment is alone in its cell on a clean face, where a film that grows is crowded and rough. Energies are electronic, with no zero-point energy unless they say so. The slab is Mo72N36, with its lowest 72 atoms held, in a cell of 1.08 nm² by 25 Å, with a dipole correction. Its k-mesh is 2×2 shifted for structures and 3×3 shifted for energies, which are extrapolated from a Gaussian smearing of 0.2 eV. Each energy had a search for lower electronic states. rev-vdW-DF2's also tested for a magnet, and the other methods have spin only where it found one. Wavenumbers are with the slab held still, so by the reduced mass the stretch of a bond to one of its atoms is too low, by up to about half where that atom is much the lighter. Reactants and products are each at their lowest found, and apart, from runs that aren't among those timed here. Atoms count as bonded within 1.22 times the sum of their covalent radii plus 0.1 Å, and hollows of different stacking aren't told apart.", "search": "The learned potential PET-MAD began 18 scans and 40 guesses with the bonds half made, and refined the lowest, which it also tried at 24 other places. Another learned potential climbed from 32 copies of the lowest tops. DFT tried 3 of the lowest paths, and a lower one may exist. Moves between sites and conformers are taken to be faster than the step. One calculator jumped between all these structures, which is the likely cause of any warning on its trajectory's energy.", "known_errors": ["Against 15 barriers of small molecules on Ru, Rh, Ir and NiAl, derived from measurements (three are those of functionals that match molecular beams, one of them RPBE), the mean absolute error was 0.41 eV (46% of the mean size) in rev-vdW-DF2, 0.50 (55%) in r²SCAN+rVV10, 0.35 (39%) in optB88-vdW and 0.16 (18%) in RPBE. On average rev-vdW-DF2 put the 7 from the gas 0.56 eV (77%) too low, the 5 splittings on the surface 0.29 eV (31%) too low and the 3 recombinations 0.28 eV (22%) too high. In rev-vdW-DF2, 29 differences between them of over 0.2 eV (0.87 on average) were 58% off, and 86% had the right sign. So rev-vdW-DF2 missed our pass mark (0.2 eV and 25%, with differences under 50% off and 85% right in sign). RPBE met it. Trends between faces are barely tested. No measured case had a halogen, a precursor or a large ligand, or was on Mo or a silicide.", "In all 26 whole reactions that were checked against tabulated enthalpies (of metal halides, carbonyls and RuO₄), all four methods put the way from the gaseous precursor to the film too far uphill, by a mean 1.6 to 1.9 eV a molecule (47% to 57% of the mean size). Their spread doesn't show this error, and how it's shared among the steps is unknown.", "A random 162 steps were searched again on PET-MAD alone, about three times as hard and from another seed. In rev-vdW-DF2 its top was over 0.1 eV lower (about 14% of a typical barrier) in 24, and that much higher in 11. Only 10 of the lower ones were converged saddles that lead to the products, and those were at most 0.5 eV lower.", "As a test of the program alone, VASP made r²SCAN+rVV10 single points on the same structures for 1099 steps of smaller fragments without spin. Its barriers differed from our DFT code's by a mean 0.004 eV (0.6% of their mean size), and by at most 0.03."], "outcome": "The top is a saddle that was converged on DFT's forces, with a negative curvature along its mode. DFT relaxations from its two sides gave the structures before and after it. Those could stop at 0.05 eV/Å, so either may be a shelf and no true minimum.", "top_above_the_reactants_eV": {"rev-vdW-DF2": 0.0, "r²SCAN+rVV10": 0.0, "optB88-vdW": -0.01, "RPBE": -0.01, "range": "0.01 eV, of values near zero (0.01 eV without RPBE)"}, "reaction_energy_eV": {"rev-vdW-DF2": -0.38, "r²SCAN+rVV10": -0.34, "optB88-vdW": -0.37, "RPBE": -0.34, "range": "0.04 eV, 11% of their mean size (0.04 eV without RPBE)", "signs": "agree"}, "rates": {"about": "By transition-state theory, at kT/h over the highest in free energy of the top and the two sides, with no tunnelling, diffusion or count of equivalent paths. Where two fragments meet, a constant is per site, and is to be multiplied by both coverages. The adsorbate's atoms vibrate harmonically on a rigid slab, with imaginary modes and those under 50 cm⁻¹ raised to that, which understates the entropy of what is loosely bound.", "°C": [200, 300, 400], "forward": {"rev-vdW-DF2_zero_point_change_to_the_top_eV": -0.01, "rev-vdW-DF2_prefactor_over_the_top_at_300_°C_per_s": "2.1e+12", "log10_rate_constant_per_s": {"rev-vdW-DF2": [12.4, 12.4, 12.4], "r²SCAN+rVV10": [12.4, 12.4, 12.4], "optB88-vdW": [12.5, 12.4, 12.4], "RPBE": [12.4, 12.4, 12.4], "range": [0.1, 0.0, 0.0], "range_without_RPBE": [0.1, 0.0, 0.0]}}, "backward": {"rev-vdW-DF2_zero_point_change_to_the_top_eV": 0.0, "rev-vdW-DF2_prefactor_over_the_top_at_300_°C_per_s": "2.1e+12", "log10_rate_constant_per_s": {"rev-vdW-DF2": [8.3, 9.0, 9.5], "r²SCAN+rVV10": [8.8, 9.4, 9.8], "optB88-vdW": [8.5, 9.1, 9.6], "RPBE": [8.8, 9.4, 9.8], "range": [0.5, 0.4, 0.3], "range_without_RPBE": [0.5, 0.4, 0.3]}}}, "in_rev-vdW-DF2": {"apart": {"Mo(NH)Cl2*": "Mo to 4 Mo; Cl to 1 Mo (×2); N to 1 Mo", "Mo(NH)Cl*": "Mo to 4 Mo; Cl to 1 Mo; N to 1 Mo", "Cl*": "Cl to 2 Mo"}, "along_the_path": {"before": {"eV_against_the_top_on_the_structures_mesh": 0.0, "parting_Mo1–Cl2_Å": 2.69, "bonded": "Mo to 4 Mo; Cl to 1 Mo (×2); N to 1 Mo"}, "top": {"eV_against_the_top_on_the_structures_mesh": 0.0, "parting_Mo1–Cl2_Å": 2.84, "bonded": "Mo to 4 Mo; Cl to 1 Mo (×2); N to 1 Mo"}, "after": {"eV_against_the_top_on_the_structures_mesh": -0.4, "parting_Mo1–Cl2_Å": 4.82, "bonded": "Mo to 4 Mo; Cl to 2 Mo; Cl to 1 Mo; N to 1 Mo"}}, "at_the_top": {"bonds_to_the_slab_Å": {"Mo1–Mo(s)": [2.61, 2.74, 2.77, 2.9], "Cl2–Mo(s)": [2.47], "Cl3–Mo(s)": [2.51], "N4–Mo(s)": [2.03]}, "own_bonds_Å": {"Mo1–Cl2": 2.84, "Mo1–Cl3": 2.41, "Mo1–N4": 1.86, "N4–H5": 1.02}, "bader_charge_e": -1.07, "bader_charges_e": {"Mo1": 0.88, "Cl2": -0.62, "Cl3": -0.58, "N4": -1.15, "H5": 0.39}, "work_function_eV": {"clean": 4.15, "with_it": 4.3}, "d_band_centre_of_the_bonded_atoms_when_clean_eV": -0.3, "largest_move_of_a_slab_atom_Å": 0.18, "wavenumbers_cm-1": "24i 86 95 110 128 182 192 219 241 306 423 459 658 733 3403", "structure_Å": "Mo1 0.00 0.00 1.59; Cl2 -1.86 2.06 2.17; Cl3 1.66 1.63 2.22; N4 -1.32 -1.30 1.76; H5 -1.87 -1.74 2.50; Mo(s) 1.54 1.59 -0.28; Mo(s) -1.49 -1.42 -0.27; Mo(s) -1.41 1.54 -0.19; Mo(s) 1.43 -1.31 -0.16"}}, "run_times": ["a search for a fragment's poses with the learned potential PET-MAD (113 atoms): 770 s on 16 vCPUs (AMD EPYC).", "a search for a step's saddles with the learned potential PET-MAD (113 atoms): 1,431 s on 16 vCPUs (Intel Xeon).", "rev-vdW-DF2 search for a saddle and its ends in our DFT code, with the learned potential PET-MAD choosing the steps, 2 runs (113 atoms): 1,161 to 4,222 s each on 16 vCPUs (AMD EPYC, Intel Xeon).", "rev-vdW-DF2 relaxation of a slab in our DFT code (108 atoms): 56 s on 16 vCPUs (AMD EPYC).", "rev-vdW-DF2 single point on a slab in our DFT code, with a search for lower electronic states, 3 runs (108 to 113 atoms): 35 to 613 s each on 16 vCPUs (AMD EPYC, Intel Xeon).", "r²SCAN+rVV10 single point on a slab in our DFT code, with a search for lower electronic states, 2 runs (108 to 113 atoms): 191 to 332 s each on 16 vCPUs (AMD EPYC, Intel Xeon).", "optB88-vdW single point on a slab in our DFT code, with a search for lower electronic states, 2 runs (108 to 113 atoms): 73 to 247 s each on 16 vCPUs (AMD EPYC, Intel Xeon).", "RPBE single point on a slab in our DFT code, with a search for lower electronic states, 2 runs (108 to 113 atoms): 75 to 180 s each on 16 vCPUs (Intel Xeon).", "searches for saddles and their ends with a learned potential, and not DFT (113 atoms): 28 s on one shared H100.", "rev-vdW-DF2 force constants of an adsorbate by finite differences in our DFT code (113 atoms): 831 s on 16 vCPUs (Intel Xeon)."]}